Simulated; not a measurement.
{"formula": "MgZr6Rh5", "space_group": "Immm", "property": "electric field gradients and quadrupole couplings", "method": {"name": "r²SCAN", "program": "dft", "known_error": "In our tests on 74 crystals, 83 quadrupole couplings of various elements lay typically 10% from the measured ones, and within 25% four times in five, though small ones can be far off."}, "notes": ["The gradients are for atoms at rest. Vzz is the tensor's principal value of largest size. A coupling is the size of eQVzz/h, for the isotope's tabulated quadrupole moment Q (Stone, IAEA, INDC(NDS)-0833, 2021). A site's number counts its element's sites in the structure's order."], "structure": {"cell": {"a": 4.613, "b": 6.56, "c": 14.496}, "sites": [["Mg", "2a", 0, 0, 0], ["Zr", "4h", 0, 0.2373, 0.5], ["Zr", "8l", 0, 0.25, 0.1721], ["Rh", "2d", 0.5, 0, 0.5], ["Rh", "4i", 0, 0, 0.3316], ["Rh", "4j", 0.5, 0, 0.1393]], "relaxed_in": "r²SCAN", "starting_structure": "a calculated one from the Alexandria database"}, "values": {"sites": {"Mg": {"Vzz_1e21_V_per_m2": -0.79, "asymmetry": 0.43, "Vzz_axis": "along c", "isotope": "25Mg", "quadrupole_coupling_size_MHz": 3.8, "highest_NQR_line_MHz": 1.1}, "Zr1": {"Vzz_1e21_V_per_m2": -5.2, "asymmetry": 0.39, "isotope": "91Zr", "quadrupole_coupling_size_MHz": 22.1, "highest_NQR_line_MHz": 6.45}, "Zr2": {"Vzz_1e21_V_per_m2": 2.79, "asymmetry": 0.01, "isotope": "91Zr", "quadrupole_coupling_size_MHz": 11.9, "highest_NQR_line_MHz": 3.56}, "Rh1": {"Vzz_1e21_V_per_m2": 7.97, "asymmetry": 0.76}, "Rh2": {"Vzz_1e21_V_per_m2": 3.48, "asymmetry": 0.49}, "Rh3": {"Vzz_1e21_V_per_m2": -8.61, "asymmetry": 0.49}}}, "ground_state": {"method": "r²SCAN", "program": "dft", "energy_above_hull_meV_per_atom": 84, "magnetic_order": "none"}, "notes_on_the_results": {"notes": ["At Zr1, Zr2, Rh1, Rh2 and Rh3, a coarser mesh of k-points may change the gradient by up to a quarter, or by 0.04 × 10²¹ V/m² where it is small."]}, "run_times": {"this_property": ["r²SCAN single point with electric field gradients, 2 runs (12 atoms): 10 s (432 k-points) and 18 s (960 k-points) on 16 vCPUs."]}}